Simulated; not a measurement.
{"formula": "MnRhZn2", "space_group": "I4/mmm", "property": "optical response and colour of a metal", "method": {"name": "r²SCAN", "program": "dft", "known_error": "In our tests on 21 metals, its reflectance near 633 nm missed the measured one by 4 percentage points in the median, but by 19 to 28 in copper, TiN and AuAl₂, and in an earlier test by 38 in VN."}, "notes": ["The spectrum is that of independent particles, without local fields or spin–orbit coupling. The free electrons' damping isn't calculated, but taken as 0.1 eV. The transitions between bands are smeared by 0.1 eV, and their lifetimes, which would smooth peaks and dips, are left out.", "A reflectance is a flat surface's at normal incidence, and the colour is that of its mirror reflection in daylight. They and ε are means over polarisations. The film is free-standing and has that mean ε, and the sunlight is AM1.5G. The sphere is far smaller than the wavelength, and a value for a range is a mean over photon energy.", "These are the figures of the magnetic order that is given, and can change much with that order. The plasma energy and colour can be far off if the moments are false.", "The lowest plasmon is taken as the first energy at which ε₁ rises through zero with an ε₂ under 2, or under 5 if that zero is sharp. The strongest peak of energy loss can lie far higher. Over 8 eV ε₁ often grazes zero, so the plasmon can be many eV wide, and another zero could have counted. Its energy hasn't been tested against measurement.", "The remaining notes are on the crystal's structure and ground state.", "r²SCAN can give a metal moments that are too large, or that the real one lacks, and can choose the wrong order."], "structure": {"cell": {"a": 3.809, "c": 7.57}, "sites": [["Mn", "2a", 0, 0, 0], ["Rh", "2b", 0, 0, 0.5], ["Zn", "4d", 0, 0.5, 0.25]], "relaxed_in": "r²SCAN", "starting_structure": "a calculated one from the Alexandria database"}, "values": {"unscreened_plasma_energy_of_free_electrons_eV": 6.27, "least_unscreened_plasma_energy_over_polarisations_eV": 5.81, "polarisation_of_plasmon_and_onset": "along c", "lowest_plasmon_eV": 14.56, "interband_onset_eV": null, "reflectance_percent": {"450 nm": 53, "550 nm": 55, "633 nm": 49, "650 nm": 48}, "permittivity_at_633_nm": {"ε1": 6.6, "ε2": 19}, "interband_ε2": {"0.5 eV": 16, "0.75 eV": 18, "1 eV": 9.8, "1.25 eV": 8.8, "1.5 eV": 12, "2 eV": 19, "3 eV": 14, "5 eV": 6.3}, "colour_CIELAB": {"L*": 79, "a*": -7, "b*": 1, "C*": 7}, "sunlight_absorbed_by_an_opaque_piece_percent": 41, "daylight_through_a_10_nm_film_percent": 20, "width_of_hyperbolic_range_eV": 0.0, "absorption_of_a_small_sphere_in_water_um2_per_um3": {"400 to 700 nm": 14, "700 to 1350 nm": 8.3}, "mean_interband_ε2_from_800_to_2500_nm": 13}, "ground_state": {"method": "r²SCAN", "program": "dft", "energy_above_hull_meV_per_atom": 0, "magnetic_order": "ferromagnetic"}, "notes_on_the_results": {"notes": ["The free electrons' plasma energy is 6.27 eV (5.8 across c and 7.1 along c). The plasmon is given for light polarised along c, where the crystal conducts best. That polarisation's ε₁ first rises through zero at 1.56 eV, but with an ε₂ of 8.9 that is too damped to count as a plasmon. The lowest zero that is sharp, or has little loss, is the plasmon at 14.56 eV.", "Up to 8 eV, the mean ε₂ of the transitions between bands has local peaks of 19 at 0.6 eV and 25 at 2.3 eV. For light polarised along c, the ε₂ of the transitions between bands is already over 1 at 0.3 eV, the lowest energy that is looked at, so no onset is given. A clear window, in which it stays under 1 just above the plasmon, is looked for only where the plasmon lies under 5 eV.", "At 633 nm, depending on the polarisation, it reflects 50% across c and 47% along c, a contrast of 3 points.", "Between 0.5 and 5 eV, a small sphere of it in water absorbs with its most prominent peak at 1.45 eV, where its cross-section for each volume is 13 μm² per μm³ and ε is −4.5 + 7.1i for the polarisation that absorbs most. By 5 eV that cross-section has risen further, to 74. The sphere's plasmon needs ε₁ near −3.5 and a small ε₂.", "From 5.34 eV to 5.60 eV, ε₁ is negative for one polarisation and positive for another, and that is the widest of several such stretches. But to count as hyperbolic it has to be larger in size than ε₂ in both, and no such range is 0.05 eV wide. Within that stretch it comes nearest at 5.48 eV, where ε is 0.46 + 6.7i across c and −2.4 + 5.7i along c."]}, "run_times": {"this_property": ["r²SCAN single point with independent-particle optics (4 atoms, 3,888 k-points, 972-point k-mesh for the optics, 59 bands, k·p interpolation between the k-points, spin-polarised): 70 s on 4 vCPUs (AMD EPYC)."]}}